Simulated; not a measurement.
{"material": "Cu₂Sb on 4H-SiC(000-1)", "family": "contacts to silicon carbide", "design": {"semiconductor": "4H-SiC", "face": "(000-1)", "contact": "Cu2Sb"}, "name": "Cu₂Sb on 4H-SiC(000-1)", "semiconductor": "4H-SiC", "semiconductor_face": "(000-1)", "contact": "Cu2Sb", "contact_structure": "relaxed from COD 9008317", "contact_space_group": "P4/nmm", "spin": "none, so any magnetic order is left out", "terminating_element": null, "segregated_element": null, "method": "Periodic cells of alternating semiconductor and contact, each with two interfaces and its own orientation of the contact, which takes the strain. The learned potential PET-MAD chose each cell's endings and arrangement. Our DFT code then relaxed all but the semiconductor's middle in r²SCAN (PAW, 480 eV). A barrier joins r²SCAN's Fermi level to the bulk's HSE06 band edges through the electrostatic potential in that middle, with spin–orbit coupling in the valence edge. It is the named face's, and the interface energy is the mean of that face's and the opposite one's. The interface energy is against the bulk semiconductor and the strained contact, whose strain energy is the learned potential's, at the chemical potentials given, which are in the middle of any range that is left free, and against the pure element for any added atoms. That with no reservoir has each cell at the potentials that favour it least, of those that the two crystals allow. A relaxation has settled once its forces are under 0.12 eV/Å and the next step promises under 0.03 eV, or once they are under 0.35 eV/Å and two steps have gained under 0.03 eV.", "check_against_measurements": {"summary": "This method failed its comparison with measurements on such contacts. Against 8 published barriers of cleanly laid or reacted contacts on bare 6H-SiC, it was 0.39 eV off (root mean square), and 0.18 eV too high on average. Seven more, on oxygen-covered 3C-SiC, were 0.71 eV too low. Over all 15, the difference between two contacts was 0.51 eV off, which is worse than the 0.41 eV of predicting none, and had the right sign in only 12 of 23 pairs that differ by 0.2 eV or more. Most compounds, and interface energies, are unchecked. The calculated gaps are 0.11 to 0.14 eV under the measured ones in Hara's thesis (Kyoto University). So these values are this method's, and aren't known to be a real contact's.", "properties": {}}, "notes": ["on this polar face the barrier is rough, as the potential's slope in the semiconductor's middle is followed in a straight line to the face", "every interface is clean and at 0 K; the search lets the outer 3 to 4 Å of each crystal mix, which for a reactive metal can take up most or all of the contact, as that may be only 11 Å thick", "the search is short and can miss the lowest arrangement, and the barriers have no image lowering or band bending", "the k-mesh is shifted to leave out the zone's centre, so states at a band's very edge aren't sampled; a negative barrier means that the Fermi level lies in the band, and its size is rough", "VASP supplied the band edges' small steps from the k-mesh to the true extrema, and the spin–orbit shift", "the search could add or remove outer atoms, so the element that meets the contact needn't be the one that usually ends this face"], "caution": "Some of these results are doubtful; see the notes after them.", "electron_barrier_eV": 1.88, "hole_barrier_eV": 1.26, "hse06_band_gap_eV": 3.14, "interface_energy_J_per_m2": 1.65, "interface_energy_with_no_reservoir_J_per_m2": 1.89, "values_are": "means over the cells", "cells_without_a_result": 0, "barrier_standard_error_eV": 0.43, "barrier_standard_error_is": "from these cells' scatter", "chemical_potentials_against_the_elements_eV": {"Si": -0.36, "C": -0.36, "Cu": 0.03, "Sb": 0.03}, "cells": [{"contact_face": "(101)", "contact_strains_percent": [1.6, -2.8], "area_angstrom2": 57.4, "formula": "C56Cu33Sb16Si62", "electron_barrier_eV": 1.74, "hole_barrier_eV": 1.4, "interface_energy_J_per_m2": 1.7, "rough_electron_barrier_at_the_opposite_face_eV": 1.29, "k_mesh": [4, 4, 1], "largest_force_eV_per_angstrom": 0.079, "relaxation_settled": true, "thickest_mixed_layer_angstrom": 0.0, "contact_atoms": 49, "contact_atoms_over_3.6_angstrom_from_the_semiconductors": 32, "structure_from_the_learned_potential": {"lattice_angstrom": [[6.152, 5.327, 0.0], [-7.689, 2.664, 0.0], [-0.255, -1.441, 36.191]], "species": ["Cu", "Cu", "Cu", "Cu", "Sb", "Sb", "Sb", "Sb", "Cu", "Cu", "Cu", "Si", "Si", "Si", "Si", "Si", "Si", "Si", "C", "C", "C", "C", "C", "C", "C", "Si", "Si", "Si", "Si", "Si", "Si", "Si", "C", "C", "C", "C", "C", "C", "C", "Si", "Si", "Si", "Si", "Si", "Si", "Si", "C", "C", "C", "C", "C", "C", "C", "Si", "Si", "Si", "Si", "Si", "Si", "Si", "C", "C", "C", "C", "C", "C", "C", "Si", "Si", "Si", "Si", "Si", "Si", "Si", "C", "C", "C", "C", "C", "C", "C", "Si", "Si", "Si", "Si", "Si", "Si", "Si", "C", "C", "C", "C", "C", "C", "C", "Si", "Si", "Si", "Si", "Si", "Si", "Si", "C", "C", "C", "C", "C", "C", "C", "Si", "Si", "Si", "Si", "Si", "Si", "Si", "C", "C", "C", "C", "C", "C", "C", "Si", "Si", "Si", "Si", "Si", "Si", "Cu", "Cu", "Cu", "Cu", "Cu", "Cu", "Cu", "Cu", "Sb", "Sb", "Sb", "Sb", "Cu", "Cu", "Cu", "Cu", "Cu", "Cu", "Cu", "Cu", "Sb", "Sb", "Sb", "Sb", "Cu", "Cu", "Cu", "Cu", "Cu", "Cu", "Cu", "Cu", "Sb", "Sb", "Sb", "Sb", "Cu", "Cu"], "cartesian_positions_angstrom": [[-2.773, 2.403, -14.889], [-6.384, 3.613, -14.582], [4.028, 3.8, -14.487], [-0.404, 2.945, -14.105], [-4.819, 2.27, -12.996], [1.879, 3.093, -12.948], [-2.228, 4.921, -12.946], [-0.692, 0.331, -12.935], [2.87, 5.472, -12.814], [0.306, 5.201, -12.793], [-2.213, 2.386, -12.556], [0.014, 5.336, -10.448], [3.083, 5.347, -10.426], [-4.616, 2.657, -10.393], [-3.026, 5.304, -10.401], [1.557, 2.679, -10.375], [-1.569, 2.639, -10.377], [-0.036, 0.02, -10.345], [-0.008, 3.549, -9.81], [3.111, 3.551, -9.806], [-6.16, 3.561, -9.806], [-1.516, 6.229, -9.777], [1.541, 6.214, -9.768], [-3.095, 3.553, -9.74], [-1.551, 0.881, -9.708], [-0.001, 3.556, -7.886], [3.088, 3.555, -7.882], [1.541, 6.216, -7.873], [-6.154, 3.558, -7.871], [-1.531, 6.22, -7.868], [-3.082, 3.552, -7.856], [-1.544, 0.888, -7.839], [1.542, 4.438, -7.271], [-1.536, 4.442, -7.264], [0.003, 7.11, -7.26], [-4.62, 4.446, -7.258], [0.001, 1.782, -7.257], [4.618, 4.435, -7.248], [-3.082, 1.778, -7.24], [0.002, 1.78, -5.352], [1.538, 4.439, -5.36], [-4.616, 4.444, -5.352], [4.615, 4.438, -5.349], [-3.078, 1.777, -5.346], [-1.536, 4.442, -5.355], [0.001, 7.106, -5.353], [-6.151, 3.553, -4.725], [3.075, 3.554, -4.725], [-3.076, 3.555, -4.726], [-1.536, 6.216, -4.725], [-1.537, 0.888, -4.725], [0.001, 3.554, -4.727], [1.536, 6.214, -4.726], [-6.152, 3.552, -2.832], [3.076, 3.552, -2.832], [-3.076, 3.552, -2.832], [-1.538, 6.215, -2.832], [-1.538, 0.888, -2.832], [0.0, 3.552, -2.832], [1.538, 6.215, -2.832], [-4.614, 2.664, -2.209], [-3.076, 5.327, -2.209], [-1.538, 2.664, -2.209], [0.0, 5.327, -2.209], [0.0, 0.0, -2.209], [1.538, 2.664, -2.209], [3.076, 5.327, -2.209], [-4.614, 2.664, -0.315], [-3.076, 5.327, -0.315], [-1.538, 2.664, -0.315], [0.0, 5.327, -0.315], [0.0, 0.0, -0.315], [1.538, 2.664, -0.315], [3.076, 5.327, -0.315], [-6.152, 3.552, 0.315], [3.076, 3.552, 0.315], [-3.076, 3.552, 0.315], [-1.538, 6.215, 0.315], [-1.538, 0.888, 0.315], [0.0, 3.552, 0.315], [1.538, 6.215, 0.315], [-6.152, 3.552, 2.203], [3.076, 3.552, 2.203], [-3.076, 3.552, 2.203], [-1.538, 6.215, 2.203], [-1.538, 0.888, 2.203], [0.0, 3.552, 2.203], [1.538, 6.215, 2.203], [0.0, 1.776, 2.826], [1.538, 4.44, 2.826], [-4.614, 4.44, 2.826], [4.614, 4.44, 2.826], [-3.076, 1.776, 2.826], [-1.538, 4.44, 2.826], [0.0, 7.103, 2.826], [0.0, 1.767, 4.741], [1.537, 4.433, 4.724], [-4.621, 4.443, 4.73], [4.602, 4.443, 4.724], [-3.067, 1.77, 4.721], [-1.531, 4.434, 4.707], [0.002, 7.116, 4.716], [-6.149, 3.549, 5.39], [3.074, 3.554, 5.37], [-3.072, 3.548, 5.332], [-1.541, 6.218, 5.307], [-1.542, 0.881, 5.404], [-0.003, 3.543, 5.348], [1.54, 6.222, 5.336], [-1.544, 6.209, 7.165], [-3.06, 3.549, 7.202], [1.531, 6.229, 7.212], [0.03, 3.527, 7.247], [3.042, 3.532, 7.284], [-6.149, 3.579, 7.323], [-1.548, 0.87, 7.334], [-0.021, 5.325, 7.768], [-3.062, 5.321, 7.816], [1.529, 2.671, 7.911], [-4.58, 2.674, 7.883], [-1.53, 2.673, 7.886], [-1.53, 7.944, 7.892], [3.026, 5.323, 7.904], [0.017, 5.482, 9.64], [-2.752, 5.216, 9.665], [-1.407, 7.522, 9.736], [2.465, 5.279, 9.736], [-1.68, 2.965, 9.761], [-4.272, 2.712, 9.767], [1.422, 3.029, 9.893], [4.339, 4.456, 10.916], [-0.459, 1.427, 11.168], [-5.992, 2.997, 11.216], [-4.349, 4.818, 11.268], [-2.921, 1.485, 11.318], [-0.276, 3.958, 11.459], [2.184, 4.412, 12.128], [0.414, 6.314, 12.902], [-2.62, 3.658, 12.988], [1.415, 2.047, 13.162], [4.6, 4.75, 13.428], [-3.322, 1.293, 13.927], [-0.17, 3.968, 13.981], [-1.644, 5.8, 14.775], [-4.766, 3.212, 14.772], [-0.875, 1.638, 14.651], [2.275, 4.254, 14.707], [-2.346, 3.456, 15.619], [0.746, 6.15, 15.567], [-7.06, 2.814, 16.28], [-3.976, 5.452, 16.35], [-2.96, 1.038, 16.61], [0.172, 3.724, 16.583], [-4.583, 2.996, 17.304], [-1.46, 5.716, 17.31], [4.552, 4.762, 18.124], [1.559, 2.13, 18.112], [-2.181, 3.395, 18.132], [0.958, 5.935, 18.17], [-3.68, 5.152, 19.086], [-6.834, 2.409, 18.98], [-0.93, 1.648, 19.538], [2.233, 4.254, 19.87], [-4.339, 2.728, 19.919], [-1.086, 5.255, 19.938], [1.484, 1.837, 20.581], [4.841, 4.491, 20.598]]}, "structure_relaxed_in_r2scan": {"lattice_angstrom": [[6.152, 5.327, 0.0], [-7.689, 2.664, 0.0], [-0.274, -1.399, 36.202]], "species": ["Cu", "Cu", "Cu", "Cu", "Sb", "Sb", "Sb", "Sb", "Cu", "Cu", "Cu", "Si", "Si", "Si", "Si", "Si", "Si", "Si", "C", "C", "C", "C", "C", "C", "C", "Si", "Si", "Si", "Si", "Si", "Si", "Si", "C", "C", "C", "C", "C", "C", "C", "Si", "Si", "Si", "Si", "Si", "Si", "Si", "C", "C", "C", "C", "C", "C", "C", "Si", "Si", "Si", "Si", "Si", "Si", "Si", "C", "C", "C", "C", "C", "C", "C", "Si", "Si", "Si", "Si", "Si", "Si", "Si", "C", "C", "C", "C", "C", "C", "C", "Si", "Si", "Si", "Si", "Si", "Si", "Si", "C", "C", "C", "C", "C", "C", "C", "Si", "Si", "Si", "Si", "Si", "Si", "Si", "C", "C", "C", "C", "C", "C", "C", "Si", "Si", "Si", "Si", "Si", "Si", "Si", "C", "C", "C", "C", "C", "C", "C", "Si", "Si", "Si", "Si", "Si", "Si", "Cu", "Cu", "Cu", "Cu", "Cu", "Cu", "Cu", "Cu", "Sb", "Sb", "Sb", "Sb", "Cu", "Cu", "Cu", "Cu", "Cu", "Cu", "Cu", "Cu", "Sb", "Sb", "Sb", "Sb", "Cu", "Cu", "Cu", "Cu", "Cu", "Cu", "Cu", "Cu", "Sb", "Sb", "Sb", "Sb", "Cu", "Cu"], "cartesian_positions_angstrom": [[-2.714, 2.351, -14.909], [-6.352, 3.566, -14.591], [4.056, 3.806, -14.514], [-0.329, 2.912, -14.106], [-4.733, 2.283, -13.013], [1.93, 3.081, -12.953], [-2.217, 4.903, -12.902], [-0.637, 0.311, -12.946], [2.904, 5.459, -12.794], [0.324, 5.192, -12.762], [-2.145, 2.375, -12.58], [-0.011, 5.339, -10.446], [3.072, 5.35, -10.436], [-4.622, 2.658, -10.397], [-3.048, 5.304, -10.383], [1.544, 2.677, -10.375], [-1.578, 2.643, -10.401], [-0.043, 0.016, -10.344], [-0.015, 3.553, -9.809], [3.089, 3.558, -9.796], [-6.165, 3.56, -9.798], [-1.535, 6.23, -9.763], [1.528, 6.219, -9.768], [-3.102, 3.552, -9.731], [-1.557, 0.882, -9.713], [-0.008, 3.556, -7.896], [3.079, 3.559, -7.884], [1.533, 6.219, -7.88], [-6.159, 3.559, -7.876], [-1.54, 6.225, -7.87], [-3.09, 3.553, -7.861], [-1.551, 0.888, -7.851], [1.533, 4.441, -7.263], [-1.542, 4.444, -7.258], [-0.003, 7.112, -7.25], [-4.625, 4.448, -7.248], [-0.005, 1.783, -7.253], [4.61, 4.438, -7.237], [-3.087, 1.778, -7.236], [-0.002, 1.781, -5.355], [1.535, 4.441, -5.36], [-4.62, 4.445, -5.353], [4.61, 4.439, -5.348], [-3.082, 1.777, -5.348], [-1.538, 4.442, -5.357], [-0.002, 7.108, -5.353], [-6.155, 3.554, -4.722], [3.071, 3.554, -4.721], [-3.079, 3.556, -4.725], [-1.539, 6.216, -4.723], [-1.54, 0.89, -4.722], [-0.002, 3.555, -4.725], [1.533, 6.216, -4.723], [-6.152, 3.552, -2.832], [3.076, 3.552, -2.832], [-3.076, 3.552, -2.832], [-1.538, 6.215, -2.832], [-1.538, 0.888, -2.832], [0.0, 3.552, -2.832], [1.538, 6.215, -2.832], [-4.614, 2.664, -2.209], [-3.076, 5.327, -2.209], [-1.538, 2.664, -2.209], [0.0, 5.327, -2.209], [0.0, 0.0, -2.209], [1.538, 2.664, -2.209], [3.076, 5.327, -2.209], [-4.614, 2.664, -0.315], [-3.076, 5.327, -0.315], [-1.538, 2.664, -0.315], [0.0, 5.327, -0.315], [0.0, 0.0, -0.315], [1.538, 2.664, -0.315], [3.076, 5.327, -0.315], [-6.152, 3.552, 0.315], [3.076, 3.552, 0.315], [-3.076, 3.552, 0.315], [-1.538, 6.215, 0.315], [-1.538, 0.888, 0.315], [0.0, 3.552, 0.315], [1.538, 6.215, 0.315], [-6.152, 3.552, 2.203], [3.076, 3.552, 2.203], [-3.076, 3.552, 2.203], [-1.538, 6.215, 2.203], [-1.538, 0.888, 2.203], [0.0, 3.552, 2.203], [1.538, 6.215, 2.203], [0.0, 1.776, 2.826], [1.538, 4.44, 2.826], [-4.614, 4.44, 2.826], [4.614, 4.44, 2.826], [-3.076, 1.776, 2.826], [-1.538, 4.44, 2.826], [0.0, 7.103, 2.826], [0.003, 1.768, 4.74], [1.539, 4.436, 4.725], [-4.62, 4.442, 4.731], [4.606, 4.445, 4.724], [-3.065, 1.772, 4.722], [-1.531, 4.436, 4.707], [0.003, 7.115, 4.717], [-6.147, 3.547, 5.387], [3.078, 3.555, 5.364], [-3.07, 3.549, 5.329], [-1.539, 6.218, 5.303], [-1.538, 0.884, 5.398], [-0.002, 3.546, 5.339], [1.542, 6.226, 5.335], [-1.538, 6.209, 7.16], [-3.052, 3.552, 7.199], [1.538, 6.231, 7.211], [0.034, 3.531, 7.234], [3.049, 3.535, 7.276], [-6.144, 3.576, 7.32], [-1.538, 0.872, 7.328], [-0.014, 5.328, 7.761], [-3.053, 5.322, 7.817], [1.532, 2.671, 7.882], [-4.568, 2.68, 7.896], [-1.522, 2.677, 7.878], [-1.522, 7.938, 7.887], [3.032, 5.323, 7.891], [0.029, 5.468, 9.626], [-2.78, 5.223, 9.671], [-1.42, 7.523, 9.73], [2.476, 5.246, 9.714], [-1.637, 2.948, 9.753], [-4.259, 2.806, 9.768], [1.359, 3.02, 9.86], [4.327, 4.485, 10.906], [-0.484, 1.402, 11.146], [-5.994, 2.999, 11.205], [-4.4, 4.893, 11.262], [-2.991, 1.501, 11.293], [-0.287, 3.944, 11.48], [2.173, 4.442, 12.139], [0.41, 6.326, 12.944], [-2.642, 3.688, 13.026], [1.403, 2.05, 13.136], [4.58, 4.734, 13.402], [-3.312, 1.288, 13.914], [-0.188, 3.961, 14.026], [-1.654, 5.832, 14.794], [-4.777, 3.186, 14.807], [-0.867, 1.616, 14.67], [2.256, 4.255, 14.702], [-2.304, 3.474, 15.633], [0.748, 6.139, 15.575], [-7.086, 2.792, 16.321], [-4.008, 5.442, 16.35], [-2.966, 1.055, 16.631], [0.198, 3.718, 16.645], [-4.602, 2.968, 17.324], [-1.492, 5.689, 17.323], [4.544, 4.767, 18.121], [1.593, 2.122, 18.142], [-2.191, 3.363, 18.132], [0.92, 5.927, 18.148], [-3.662, 5.152, 19.067], [-6.843, 2.406, 19.008], [-0.888, 1.671, 19.564], [2.248, 4.245, 19.877], [-4.325, 2.705, 19.913], [-1.086, 5.235, 19.949], [1.512, 1.805, 20.602], [4.861, 4.499, 20.596]]}}, {"contact_face": "(110)", "contact_strains_percent": [1.7, -5.9], "area_angstrom2": 32.8, "formula": "C36Cu18Sb10Si36", "electron_barrier_eV": 2.69, "hole_barrier_eV": 0.45, "interface_energy_J_per_m2": 1.69, "rough_electron_barrier_at_the_opposite_face_eV": 1.39, "k_mesh": [6, 4, 1], "largest_force_eV_per_angstrom": 0.062, "relaxation_settled": true, "thickest_mixed_layer_angstrom": 0.0, "contact_atoms": 28, "contact_atoms_over_3.6_angstrom_from_the_semiconductors": 20, "structure_from_the_learned_potential": {"lattice_angstrom": [[4.614, 2.664, 0.0], [-3.076, 5.327, 0.0], [-0.885, -0.362, 37.341]], "species": ["Cu", "Cu", "Sb", "Sb", "Cu", "Cu", "Cu", "Cu", "Sb", "Sb", "Si", "Si", "Si", "Si", "C", "C", "C", "C", "Si", "Si", "Si", "Si", "C", "C", "C", "C", "Si", "Si", "Si", "Si", "C", "C", "C", "C", "Si", "Si", "Si", "Si", "C", "C", "C", "C", "Si", "Si", "Si", "Si", "C", "C", "C", "C", "Si", "Si", "Si", "Si", "C", "C", "C", "C", "Si", "Si", "Si", "Si", "C", "C", "C", "C", "Si", "Si", "Si", "Si", "C", "C", "C", "C", "Si", "Si", "Si", "Si", "C", "C", "C", "C", "Cu", "Cu", "Sb", "Sb", "Cu", "Cu", "Sb", "Sb", "Cu", "Cu", "Cu", "Cu", "Sb", "Sb", "Cu", "Cu", "Cu", "Cu"], "cartesian_positions_angstrom": [[-2.597, 4.616, -15.909], [1.14, 3.465, -15.886], [-1.284, 2.338, -15.788], [-0.175, 5.75, -15.798], [0.808, 1.374, -14.405], [3.118, 2.705, -14.405], [-1.27, 2.326, -12.878], [-0.168, 5.754, -12.874], [1.186, 3.413, -12.829], [-2.612, 4.67, -12.834], [-1.512, 2.641, -10.455], [-0.009, 5.365, -10.455], [1.524, 2.696, -10.348], [-3.056, 5.303, -10.349], [3.094, 3.537, -9.771], [1.532, 0.915, -9.771], [1.554, 6.183, -9.77], [-0.022, 3.585, -9.77], [1.543, 6.202, -7.877], [-0.01, 3.564, -7.877], [-1.536, 6.224, -7.867], [3.084, 3.552, -7.867], [0.0, 1.786, -7.257], [0.008, 7.1, -7.258], [-1.545, 4.447, -7.255], [1.54, 4.432, -7.255], [0.002, 7.104, -5.355], [0.0, 1.78, -5.355], [1.539, 4.438, -5.354], [-1.54, 4.443, -5.354], [1.538, 6.215, -4.725], [1.538, 0.892, -4.726], [3.078, 3.552, -4.726], [-0.002, 3.555, -4.725], [1.538, 6.215, -2.832], [1.538, 0.888, -2.832], [3.076, 3.552, -2.832], [0.0, 3.552, -2.832], [3.076, 5.327, -2.209], [0.0, 5.327, -2.209], [0.0, 0.0, -2.209], [1.538, 2.664, -2.209], [3.076, 5.327, -0.315], [0.0, 5.327, -0.315], [0.0, 0.0, -0.315], [1.538, 2.664, -0.315], [1.538, 6.215, 0.315], [1.538, 0.888, 0.315], [3.076, 3.552, 0.315], [0.0, 3.552, 0.315], [1.538, 6.215, 2.203], [1.538, 0.888, 2.203], [3.076, 3.552, 2.203], [0.0, 3.552, 2.203], [0.0, 7.103, 2.826], [0.0, 1.776, 2.826], [1.538, 4.44, 2.826], [-1.538, 4.44, 2.826], [-0.001, 7.104, 4.73], [0.0, 1.775, 4.73], [1.538, 4.439, 4.73], [-1.539, 4.438, 4.73], [1.536, 6.214, 5.353], [1.539, 0.886, 5.352], [3.076, 3.552, 5.354], [-0.0, 3.551, 5.353], [0.001, 3.547, 7.257], [1.537, 6.216, 7.257], [-1.538, 6.211, 7.256], [3.074, 3.549, 7.261], [0.001, -0.002, 7.857], [1.535, 2.657, 7.861], [-1.54, 2.667, 7.867], [0.003, 5.32, 7.871], [0.0, 0.03, 9.782], [3.067, 5.307, 9.788], [1.566, 2.637, 9.791], [-0.022, 5.326, 9.792], [3.07, 3.557, 10.35], [1.527, 6.227, 10.35], [0.009, 3.53, 10.355], [-1.533, 6.199, 10.388], [3.15, 3.463, 12.295], [1.487, 0.95, 12.368], [1.442, 6.385, 12.56], [0.05, 3.446, 12.581], [2.193, 2.4, 14.269], [-0.097, 1.071, 14.283], [-1.1, 5.465, 15.571], [2.47, 4.6, 15.664], [1.144, 6.898, 15.767], [0.216, 3.176, 15.826], [2.226, 2.336, 17.136], [-0.06, 1.016, 17.135], [1.229, 6.755, 18.596], [0.156, 3.282, 18.618], [2.567, 4.431, 18.561], [-1.177, 5.593, 18.607], [-0.083, 1.024, 20.078], [2.23, 2.36, 20.079]]}, "structure_relaxed_in_r2scan": {"lattice_angstrom": [[4.614, 2.664, 0.0], [-3.076, 5.327, 0.0], [-0.901, -0.353, 37.281]], "species": ["Cu", "Cu", "Sb", "Sb", "Cu", "Cu", "Cu", "Cu", "Sb", "Sb", "Si", "Si", "Si", "Si", "C", "C", "C", "C", "Si", "Si", "Si", "Si", "C", "C", "C", "C", "Si", "Si", "Si", "Si", "C", "C", "C", "C", "Si", "Si", "Si", "Si", "C", "C", "C", "C", "Si", "Si", "Si", "Si", "C", "C", "C", "C", "Si", "Si", "Si", "Si", "C", "C", "C", "C", "Si", "Si", "Si", "Si", "C", "C", "C", "C", "Si", "Si", "Si", "Si", "C", "C", "C", "C", "Si", "Si", "Si", "Si", "C", "C", "C", "C", "Cu", "Cu", "Sb", "Sb", "Cu", "Cu", "Sb", "Sb", "Cu", "Cu", "Cu", "Cu", "Sb", "Sb", "Cu", "Cu", "Cu", "Cu"], "cartesian_positions_angstrom": [[-2.6, 4.646, -15.924], [1.165, 3.448, -15.898], [-1.28, 2.365, -15.73], [-0.149, 5.739, -15.744], [0.83, 1.366, -14.403], [3.123, 2.724, -14.402], [-1.297, 2.364, -12.888], [-0.146, 5.698, -12.89], [1.202, 3.375, -12.813], [-2.639, 4.697, -12.823], [-1.508, 2.632, -10.464], [-0.013, 5.371, -10.46], [1.523, 2.693, -10.344], [-3.061, 5.306, -10.347], [3.088, 3.536, -9.768], [1.529, 0.91, -9.77], [1.555, 6.183, -9.782], [-0.023, 3.586, -9.779], [1.54, 6.197, -7.882], [-0.016, 3.566, -7.881], [-1.54, 6.223, -7.868], [3.08, 3.549, -7.867], [-0.005, 1.785, -7.257], [0.004, 7.097, -7.258], [-1.55, 4.444, -7.256], [1.535, 4.43, -7.256], [0.001, 7.101, -5.354], [-0.002, 1.78, -5.353], [1.536, 4.436, -5.354], [-1.543, 4.441, -5.353], [1.537, 6.213, -4.728], [1.537, 0.89, -4.73], [3.076, 3.551, -4.73], [-0.003, 3.554, -4.728], [1.538, 6.215, -2.832], [1.538, 0.888, -2.832], [3.076, 3.552, -2.832], [0.0, 3.552, -2.832], [3.076, 5.327, -2.209], [0.0, 5.327, -2.209], [0.0, 0.0, -2.209], [1.538, 2.664, -2.209], [3.076, 5.327, -0.315], [0.0, 5.327, -0.315], [0.0, 0.0, -0.315], [1.538, 2.664, -0.315], [1.538, 6.215, 0.315], [1.538, 0.888, 0.315], [3.076, 3.552, 0.315], [0.0, 3.552, 0.315], [1.538, 6.215, 2.203], [1.538, 0.888, 2.203], [3.076, 3.552, 2.203], [0.0, 3.552, 2.203], [0.0, 7.103, 2.826], [0.0, 1.776, 2.826], [1.538, 4.44, 2.826], [-1.538, 4.44, 2.826], [0.0, 7.103, 4.728], [-0.0, 1.775, 4.729], [1.537, 4.439, 4.728], [-1.537, 4.438, 4.729], [1.538, 6.215, 5.356], [1.54, 0.887, 5.355], [3.076, 3.553, 5.356], [0.001, 3.551, 5.356], [0.004, 3.55, 7.254], [1.541, 6.218, 7.253], [-1.535, 6.213, 7.252], [3.075, 3.553, 7.256], [0.003, 0.002, 7.864], [1.539, 2.66, 7.869], [-1.536, 2.672, 7.875], [0.008, 5.324, 7.877], [0.003, 0.032, 9.773], [3.075, 5.315, 9.786], [1.567, 2.645, 9.785], [-0.01, 5.333, 9.788], [3.074, 3.561, 10.348], [1.533, 6.237, 10.365], [0.017, 3.535, 10.376], [-1.53, 6.204, 10.379], [3.112, 3.495, 12.307], [1.525, 0.893, 12.367], [1.434, 6.402, 12.541], [0.061, 3.453, 12.568], [2.184, 2.38, 14.256], [-0.08, 1.063, 14.262], [-1.087, 5.433, 15.537], [2.467, 4.601, 15.593], [1.131, 6.909, 15.729], [0.227, 3.15, 15.813], [2.228, 2.336, 17.096], [-0.056, 1.008, 17.095], [1.223, 6.762, 18.543], [0.155, 3.282, 18.561], [2.57, 4.433, 18.525], [-1.187, 5.614, 18.597], [-0.091, 1.035, 20.043], [2.223, 2.38, 20.044]]}}, {"contact_face": "(001)", "contact_strains_percent": [-2.2, -5.9], "area_angstrom2": 73.7, "formula": "C72Cu51Sb25Si81", "electron_barrier_eV": 1.21, "hole_barrier_eV": 1.92, "interface_energy_J_per_m2": 1.57, "rough_electron_barrier_at_the_opposite_face_eV": 1.43, "k_mesh": [6, 2, 1], "largest_force_eV_per_angstrom": 0.11, "relaxation_settled": true, "thickest_mixed_layer_angstrom": 0.0, "contact_atoms": 76, "contact_atoms_over_3.6_angstrom_from_the_semiconductors": 51, "structure_from_the_learned_potential": {"lattice_angstrom": [[4.614, 2.664, 0.0], [-9.227, 10.655, 0.0], [2.924, -0.324, 38.572]], "species": ["Cu", "Cu", "Cu", "Cu", "Cu", "Cu", "Cu", "Cu", "Cu", "Cu", "Sb", "Sb", "Sb", "Cu", "Cu", "Sb", "Sb", "Cu", "Cu", "Si", "Si", "Si", "Si", "Si", "Si", "Si", "Si", "Si", "C", "C", "C", "C", "C", "C", "C", "C", "C", "Si", "Si", "Si", "Si", "Si", "Si", "Si", "Si", "Si", "C", "C", "C", "C", "C", "C", "C", "C", "C", "Si", "Si", "Si", "Si", "Si", "Si", "Si", "Si", "Si", "C", "C", "C", "C", "C", "C", "C", "C", "C", "Si", "Si", "Si", "Si", "Si", "Si", "Si", "Si", "Si", "C", "C", "C", "C", "C", "C", "C", "C", "C", "Si", "Si", "Si", "Si", "Si", "Si", "Si", "Si", "Si", "C", "C", "C", "C", "C", "C", "C", "C", "C", "Si", "Si", "Si", "Si", "Si", "Si", "Si", "Si", "Si", "C", "C", "C", "C", "C", "C", "C", "C", "C", "Si", "Si", "Si", "Si", "Si", "Si", "Si", "Si", "Si", "C", "C", "C", "C", "C", "C", "C", "C", "C", "Si", "Si", "Si", "Si", "Si", "Si", "Si", "Si", "Si", "C", "C", "C", "C", "C", "C", "C", "C", "C", "Si", "Si", "Si", "Si", "Si", "Si", "Si", "Si", "Si", "Cu", "Cu", "Cu", "Cu", "Cu", "Cu", "Cu", "Cu", "Cu", "Cu", "Cu", "Sb", "Sb", "Sb", "Cu", "Sb", "Sb", "Sb", "Sb", "Sb", "Sb", "Sb", "Cu", "Cu", "Cu", "Cu", "Cu", "Cu", "Cu", "Cu", "Cu", "Cu", "Cu", "Cu", "Cu", "Cu", "Cu", "Cu", "Cu", "Cu", "Cu", "Cu", "Sb", "Sb", "Sb", "Sb", "Sb", "Sb", "Sb", "Sb", "Sb", "Sb", "Cu", "Cu", "Cu", "Cu", "Cu"], "cartesian_positions_angstrom": [[-6.562, 8.841, -14.825], [-7.943, 11.228, -14.821], [-4.276, 10.164, -14.802], [-5.652, 12.55, -14.798], [-5.206, 6.492, -14.742], [2.24, 4.244, -14.73], [-2.911, 7.833, -14.74], [-0.07, 2.925, -14.732], [0.804, 6.715, -14.695], [-1.496, 5.376, -14.695], [-6.137, 10.677, -13.019], [-3.303, 5.866, -12.896], [0.336, 4.891, -12.902], [1.718, 2.512, -12.852], [-4.664, 8.241, -12.854], [-0.368, 0.822, -12.863], [-2.559, 9.943, -12.871], [-1.244, 7.615, -12.806], [-1.722, 3.122, -12.796], [-4.604, 8.007, -10.472], [1.556, 2.668, -10.471], [-1.506, 7.964, -10.452], [-1.547, 2.707, -10.448], [-6.161, 10.652, -10.368], [-0.014, 0.05, -10.348], [-3.042, 10.622, -10.351], [-3.092, 5.351, -10.314], [0.01, 5.304, -10.314], [-4.602, 11.552, -9.838], [-6.147, 8.888, -9.776], [-7.681, 11.546, -9.775], [0.012, 3.531, -9.762], [-4.627, 6.239, -9.762], [-1.528, 6.197, -9.757], [-3.089, 3.571, -9.756], [3.06, 3.582, -9.762], [-3.058, 8.853, -9.766], [3.07, 3.566, -7.874], [-3.068, 8.869, -7.876], [0.004, 3.544, -7.869], [-4.62, 6.224, -7.87], [-6.148, 8.88, -7.87], [-4.609, 11.548, -7.878], [-7.688, 11.549, -7.869], [-1.535, 6.214, -7.851], [-3.076, 3.557, -7.85], [-6.147, 12.436, -7.27], [-4.609, 9.771, -7.272], [-7.688, 9.77, -7.267], [-1.534, 4.436, -7.25], [-0.002, 7.111, -7.25], [0.002, 1.774, -7.252], [-6.155, 7.109, -7.254], [1.534, 4.443, -7.249], [-3.076, 7.101, -7.25], [0.001, 1.776, -5.35], [-7.688, 9.769, -5.355], [-6.148, 12.433, -5.356], [-6.152, 7.106, -5.352], [-4.611, 9.77, -5.357], [-0.001, 7.108, -5.347], [-3.076, 7.105, -5.349], [1.537, 4.441, -5.348], [-1.536, 4.44, -5.347], [1.541, 0.889, -4.728], [-6.15, 8.883, -4.729], [-4.612, 11.545, -4.729], [-4.614, 6.218, -4.723], [-3.076, 8.882, -4.726], [-3.076, 3.554, -4.723], [-1.538, 6.216, -4.723], [3.077, 3.551, -4.726], [0.001, 3.551, -4.723], [1.538, 0.888, -2.832], [-6.152, 8.879, -2.832], [-4.614, 11.543, -2.832], [-4.614, 6.215, -2.832], [-3.076, 8.879, -2.832], [-3.076, 3.552, -2.832], [-1.538, 6.215, -2.832], [3.076, 3.552, -2.832], [0.0, 3.552, -2.832], [-6.152, 10.655, -2.209], [-4.614, 7.991, -2.209], [-3.076, 10.655, -2.209], [-3.076, 5.327, -2.209], [-1.538, 7.991, -2.209], [-1.538, 2.664, -2.209], [0.0, 5.327, -2.209], [0.0, 0.0, -2.209], [1.538, 2.664, -2.209], [-6.152, 10.655, -0.315], [-4.614, 7.991, -0.315], [-3.076, 10.655, -0.315], [-3.076, 5.327, -0.315], [-1.538, 7.991, -0.315], [-1.538, 2.664, -0.315], [0.0, 5.327, -0.315], [0.0, 0.0, -0.315], [1.538, 2.664, -0.315], [1.538, 0.888, 0.315], [-6.152, 8.879, 0.315], [-4.614, 11.543, 0.315], [-4.614, 6.215, 0.315], [-3.076, 8.879, 0.315], [-3.076, 3.552, 0.315], [-1.538, 6.215, 0.315], [3.076, 3.552, 0.315], [0.0, 3.552, 0.315], [1.538, 0.888, 2.203], [-6.152, 8.879, 2.203], [-4.614, 11.543, 2.203], [-4.614, 6.215, 2.203], [-3.076, 8.879, 2.203], [-3.076, 3.552, 2.203], [-1.538, 6.215, 2.203], [3.076, 3.552, 2.203], [0.0, 3.552, 2.203], [0.0, 1.776, 2.826], [-7.69, 9.767, 2.826], [-6.152, 12.431, 2.826], [-6.152, 7.103, 2.826], [-4.614, 9.767, 2.826], [0.0, 7.103, 2.826], [-3.076, 7.103, 2.826], [1.538, 4.44, 2.826], [-1.538, 4.44, 2.826], [0.002, 1.771, 4.722], [-7.687, 9.771, 4.726], [-6.154, 12.431, 4.724], [-6.153, 7.109, 4.716], [-4.618, 9.762, 4.718], [0.005, 7.101, 4.716], [-3.077, 7.103, 4.71], [1.545, 4.44, 4.723], [-1.542, 4.44, 4.715], [1.538, 0.891, 5.384], [-6.156, 8.881, 5.382], [-4.614, 11.538, 5.34], [-4.618, 6.214, 5.338], [-3.074, 8.879, 5.339], [-3.073, 3.548, 5.378], [-1.537, 6.218, 5.339], [3.082, 3.548, 5.377], [-0.001, 3.553, 5.33], [-0.009, 3.558, 7.198], [-4.611, 11.523, 7.211], [-3.07, 8.871, 7.215], [-1.543, 6.226, 7.215], [-4.622, 6.213, 7.216], [3.089, 3.541, 7.274], [1.538, 0.894, 7.285], [-3.076, 3.549, 7.284], [-6.159, 8.875, 7.289], [-3.08, 5.344, 7.838], [-4.603, 7.986, 7.84], [-0.027, 5.326, 7.852], [1.525, 2.693, 7.874], [-3.091, 10.627, 7.873], [-1.519, 2.656, 7.882], [-1.534, 7.996, 7.863], [-4.596, 13.282, 7.889], [-6.145, 10.663, 7.898], [-3.132, 5.717, 9.679], [-4.284, 7.803, 9.681], [1.205, 2.97, 9.723], [-0.186, 5.112, 9.729], [-4.558, 12.876, 9.746], [-1.175, 2.744, 9.752], [-3.345, 10.539, 9.763], [-5.893, 10.896, 9.776], [-1.723, 7.893, 9.767], [0.09, 7.056, 11.044], [-6.1, 7.21, 11.095], [-7.338, 9.713, 11.156], [-1.969, 4.426, 11.145], [1.673, 4.823, 11.161], [0.375, 1.315, 11.187], [2.814, 2.375, 11.229], [-4.888, 9.358, 11.29], [-1.49, 7.991, 12.77], [0.989, 3.113, 12.876], [-4.521, 12.815, 12.909], [-4.12, 7.249, 13.018], [-3.256, 10.408, 13.043], [-0.539, 5.403, 13.098], [-3.296, 4.75, 13.165], [-6.666, 11.268, 13.185], [-1.304, 1.822, 13.195], [-2.74, 4.251, 15.657], [0.984, 3.156, 15.609], [-5.484, 9.049, 15.542], [-1.776, 7.968, 15.557], [-4.574, 12.808, 15.636], [-4.114, 6.671, 15.665], [-0.416, 5.544, 15.767], [-6.868, 11.441, 15.821], [-3.167, 10.386, 15.692], [-1.365, 1.886, 15.826], [0.028, 7.455, 17.492], [-0.872, 3.719, 17.538], [-7.327, 9.555, 17.498], [-3.644, 8.517, 17.447], [2.803, 2.674, 17.535], [-2.274, 6.128, 17.484], [1.404, 5.038, 17.537], [-5.008, 10.889, 17.49], [-5.946, 7.182, 17.455], [0.495, 1.338, 17.538], [-2.74, 4.264, 19.22], [0.968, 3.176, 19.257], [-5.48, 9.029, 19.161], [-1.808, 7.984, 19.164], [-4.568, 12.77, 19.195], [-4.11, 6.652, 19.391], [-0.428, 5.585, 19.439], [-6.867, 11.433, 19.404], [-3.176, 10.366, 19.395], [-1.355, 1.872, 19.452], [-2.735, 4.273, 21.957], [0.982, 3.164, 21.972], [-5.493, 9.041, 21.857], [-1.784, 7.958, 21.873], [-4.576, 12.797, 21.886], [-4.113, 6.663, 22.073], [-0.399, 5.559, 22.141], [-6.862, 11.427, 22.082], [-3.181, 10.377, 22.059], [-1.35, 1.88, 22.154]]}, "structure_relaxed_in_r2scan": {"lattice_angstrom": [[4.614, 2.664, 0.0], [-9.227, 10.655, 0.0], [2.915, -0.316, 38.632]], "species": ["Cu", "Cu", "Cu", "Cu", "Cu", "Cu", "Cu", "Cu", "Cu", "Cu", "Sb", "Sb", "Sb", "Cu", "Cu", "Sb", "Sb", "Cu", "Cu", "Si", "Si", "Si", "Si", "Si", "Si", "Si", "Si", "Si", "C", "C", "C", "C", "C", "C", "C", "C", "C", "Si", "Si", "Si", "Si", "Si", "Si", "Si", "Si", "Si", "C", "C", "C", "C", "C", "C", "C", "C", "C", "Si", "Si", "Si", "Si", "Si", "Si", "Si", "Si", "Si", "C", "C", "C", "C", "C", "C", "C", "C", "C", "Si", "Si", "Si", "Si", "Si", "Si", "Si", "Si", "Si", "C", "C", "C", "C", "C", "C", "C", "C", "C", "Si", "Si", "Si", "Si", "Si", "Si", "Si", "Si", "Si", "C", "C", "C", "C", "C", "C", "C", "C", "C", "Si", "Si", "Si", "Si", "Si", "Si", "Si", "Si", "Si", "C", "C", "C", "C", "C", "C", "C", "C", "C", "Si", "Si", "Si", "Si", "Si", "Si", "Si", "Si", "Si", "C", "C", "C", "C", "C", "C", "C", "C", "C", "Si", "Si", "Si", "Si", "Si", "Si", "Si", "Si", "Si", "C", "C", "C", "C", "C", "C", "C", "C", "C", "Si", "Si", "Si", "Si", "Si", "Si", "Si", "Si", "Si", "Cu", "Cu", "Cu", "Cu", "Cu", "Cu", "Cu", "Cu", "Cu", "Cu", "Cu", "Sb", "Sb", "Sb", "Cu", "Sb", "Sb", "Sb", "Sb", "Sb", "Sb", "Sb", "Cu", "Cu", "Cu", "Cu", "Cu", "Cu", "Cu", "Cu", "Cu", "Cu", "Cu", "Cu", "Cu", "Cu", "Cu", "Cu", "Cu", "Cu", "Cu", "Cu", "Sb", "Sb", "Sb", "Sb", "Sb", "Sb", "Sb", "Sb", "Sb", "Sb", "Cu", "Cu", "Cu", "Cu", "Cu"], "cartesian_positions_angstrom": [[-6.53, 8.821, -14.811], [-7.936, 11.254, -14.808], [-4.27, 10.145, -14.805], [-5.659, 12.547, -14.8], [-5.18, 6.454, -14.774], [2.233, 4.267, -14.771], [-2.89, 7.809, -14.78], [-0.086, 2.958, -14.76], [0.854, 6.68, -14.674], [-1.492, 5.426, -14.682], [-6.134, 10.671, -13.004], [-3.305, 5.841, -12.872], [0.312, 4.884, -12.874], [1.679, 2.546, -12.865], [-4.656, 8.185, -12.867], [-0.377, 0.801, -12.868], [-2.581, 9.934, -12.874], [-1.278, 7.643, -12.802], [-1.722, 3.065, -12.793], [-4.601, 8.006, -10.489], [1.554, 2.672, -10.487], [-1.498, 7.962, -10.462], [-1.547, 2.716, -10.459], [-6.173, 10.645, -10.359], [-0.017, 0.046, -10.355], [-3.046, 10.622, -10.357], [-3.088, 5.345, -10.305], [0.006, 5.312, -10.304], [-4.612, 11.547, -9.83], [-6.146, 8.881, -9.771], [-7.687, 11.552, -9.771], [0.013, 3.539, -9.753], [-4.62, 6.238, -9.753], [-1.534, 6.201, -9.739], [-3.09, 3.567, -9.739], [3.064, 3.585, -9.762], [-3.054, 8.856, -9.765], [3.066, 3.568, -7.886], [-3.068, 8.866, -7.888], [0.003, 3.544, -7.876], [-4.621, 6.226, -7.876], [-6.148, 8.877, -7.878], [-4.61, 11.547, -7.887], [-7.691, 11.551, -7.878], [-1.536, 6.213, -7.853], [-3.079, 3.557, -7.852], [-6.148, 12.436, -7.262], [-4.609, 9.77, -7.263], [-7.688, 9.77, -7.257], [-1.534, 4.435, -7.234], [-0.004, 7.112, -7.234], [-0.0, 1.773, -7.244], [-6.156, 7.108, -7.244], [1.534, 4.442, -7.237], [-3.077, 7.102, -7.238], [0.001, 1.776, -5.354], [-7.689, 9.768, -5.359], [-6.149, 12.433, -5.361], [-6.152, 7.106, -5.355], [-4.612, 9.77, -5.362], [-0.001, 7.108, -5.348], [-3.076, 7.104, -5.351], [1.537, 4.44, -5.35], [-1.536, 4.438, -5.348], [1.541, 0.888, -4.723], [-6.15, 8.882, -4.723], [-4.613, 11.544, -4.724], [-4.616, 6.219, -4.716], [-3.077, 8.881, -4.72], [-3.076, 3.552, -4.716], [-1.538, 6.216, -4.716], [3.077, 3.551, -4.72], [0.001, 3.55, -4.716], [1.538, 0.888, -2.832], [-6.152, 8.879, -2.832], [-4.614, 11.543, -2.832], [-4.614, 6.215, -2.832], [-3.076, 8.879, -2.832], [-3.076, 3.552, -2.832], [-1.538, 6.215, -2.832], [3.076, 3.552, -2.832], [0.0, 3.552, -2.832], [-6.152, 10.655, -2.209], [-4.614, 7.991, -2.209], [-3.076, 10.655, -2.209], [-3.076, 5.327, -2.209], [-1.538, 7.991, -2.209], [-1.538, 2.664, -2.209], [0.0, 5.327, -2.209], [0.0, 0.0, -2.209], [1.538, 2.664, -2.209], [-6.152, 10.655, -0.315], [-4.614, 7.991, -0.315], [-3.076, 10.655, -0.315], [-3.076, 5.327, -0.315], [-1.538, 7.991, -0.315], [-1.538, 2.664, -0.315], [0.0, 5.327, -0.315], [0.0, 0.0, -0.315], [1.538, 2.664, -0.315], [1.538, 0.888, 0.315], [-6.152, 8.879, 0.315], [-4.614, 11.543, 0.315], [-4.614, 6.215, 0.315], [-3.076, 8.879, 0.315], [-3.076, 3.552, 0.315], [-1.538, 6.215, 0.315], [3.076, 3.552, 0.315], [0.0, 3.552, 0.315], [1.538, 0.888, 2.203], [-6.152, 8.879, 2.203], [-4.614, 11.543, 2.203], [-4.614, 6.215, 2.203], [-3.076, 8.879, 2.203], [-3.076, 3.552, 2.203], [-1.538, 6.215, 2.203], [3.076, 3.552, 2.203], [0.0, 3.552, 2.203], [0.0, 1.776, 2.826], [-7.69, 9.767, 2.826], [-6.152, 12.431, 2.826], [-6.152, 7.103, 2.826], [-4.614, 9.767, 2.826], [0.0, 7.103, 2.826], [-3.076, 7.103, 2.826], [1.538, 4.44, 2.826], [-1.538, 4.44, 2.826], [0.001, 1.77, 4.727], [-7.686, 9.771, 4.729], [-6.155, 12.43, 4.729], [-6.154, 7.11, 4.716], [-4.619, 9.763, 4.719], [0.003, 7.099, 4.718], [-3.077, 7.103, 4.711], [1.545, 4.441, 4.728], [-1.544, 4.438, 4.719], [1.538, 0.89, 5.381], [-6.156, 8.882, 5.375], [-4.612, 11.539, 5.335], [-4.621, 6.214, 5.323], [-3.075, 8.88, 5.331], [-3.074, 3.548, 5.374], [-1.538, 6.218, 5.336], [3.081, 3.546, 5.376], [-0.001, 3.552, 5.326], [-0.01, 3.556, 7.195], [-4.609, 11.527, 7.208], [-3.072, 8.876, 7.209], [-1.547, 6.225, 7.218], [-4.631, 6.213, 7.199], [3.086, 3.539, 7.285], [1.538, 0.892, 7.294], [-3.081, 3.548, 7.286], [-6.158, 8.879, 7.288], [-3.093, 5.347, 7.819], [-4.606, 7.984, 7.816], [-0.031, 5.322, 7.85], [1.518, 2.691, 7.872], [-3.088, 10.63, 7.867], [-1.52, 2.658, 7.88], [-1.542, 7.997, 7.85], [-4.596, 13.279, 7.89], [-6.138, 10.668, 7.896], [-3.227, 5.699, 9.656], [-4.316, 7.756, 9.656], [1.195, 2.968, 9.727], [-0.156, 5.074, 9.723], [-4.533, 12.864, 9.753], [-1.177, 2.771, 9.751], [-3.327, 10.585, 9.759], [-5.865, 10.887, 9.774], [-1.703, 7.942, 9.765], [0.064, 7.011, 11.026], [-6.124, 7.244, 11.103], [-7.292, 9.754, 11.158], [-2.001, 4.483, 11.069], [1.695, 4.838, 11.163], [0.372, 1.317, 11.174], [2.828, 2.384, 11.199], [-4.837, 9.325, 11.218], [-1.482, 7.99, 12.77], [1.013, 3.117, 12.899], [-4.519, 12.803, 12.903], [-4.109, 7.205, 13.011], [-3.297, 10.424, 13.014], [-0.553, 5.369, 13.069], [-3.302, 4.71, 13.126], [-6.726, 11.353, 13.208], [-1.279, 1.825, 13.187], [-2.738, 4.256, 15.627], [0.995, 3.152, 15.632], [-5.453, 9.031, 15.519], [-1.784, 7.976, 15.526], [-4.571, 12.799, 15.634], [-4.108, 6.66, 15.716], [-0.422, 5.55, 15.773], [-6.866, 11.446, 15.864], [-3.16, 10.379, 15.702], [-1.347, 1.868, 15.836], [0.031, 7.458, 17.484], [-0.876, 3.734, 17.544], [-7.309, 9.543, 17.504], [-3.643, 8.514, 17.483], [2.812, 2.673, 17.565], [-2.268, 6.13, 17.492], [1.411, 5.05, 17.54], [-4.993, 10.873, 17.508], [-5.944, 7.189, 17.47], [0.494, 1.328, 17.561], [-2.742, 4.268, 19.218], [0.969, 3.182, 19.254], [-5.476, 9.039, 19.208], [-1.793, 7.985, 19.179], [-4.561, 12.765, 19.22], [-4.097, 6.643, 19.412], [-0.431, 5.596, 19.462], [-6.865, 11.433, 19.425], [-3.164, 10.367, 19.428], [-1.352, 1.882, 19.481], [-2.741, 4.284, 21.98], [1.0, 3.16, 21.993], [-5.497, 9.046, 21.943], [-1.775, 7.951, 21.927], [-4.584, 12.816, 21.94], [-4.116, 6.678, 22.095], [-0.386, 5.523, 22.175], [-6.857, 11.419, 22.111], [-3.19, 10.374, 22.111], [-1.367, 1.914, 22.193]]}}], "notes_on_the_results": {"notes": ["at hole barriers under 0.48 eV the Fermi level is inside r²SCAN's own valence band, whose holes may hold the barrier up", "the search could add or remove atoms at the chemical potentials given, as if from a reservoir, and the interface energy includes what that gained; had the two crystals been their only source, with pure elements left over, the same cells would give 1.89 J/m², or less if those elements reacted in turn"]}, "run_times": ["structure search with the learned potential PET-MAD, 3 runs (100 to 229 atoms): 689 to 1,031 s each on 16 vCPUs (AMD EPYC).", "r²SCAN relaxation in our DFT code, 3 runs (100 to 229 atoms): 163 to 654 s each on 16 vCPUs (Intel Xeon).", "r²SCAN single point in our DFT code (167 atoms): 1,314 s on 16 vCPUs (Intel Xeon).", "r²SCAN single point in our DFT code, 2 runs (100 to 229 atoms): 206 to 583 s each on 16 vCPUs (Intel Xeon)."]}